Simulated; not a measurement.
{"formula": "RbLiPb2Cl6", "space_group": "R3", "property": "relaxed structure and formation energy", "method": {"name": "r²SCAN+rVV10", "program": "dft"}, "notes": ["A learned potential took the relaxation's first steps, and DFT finished it. No distortion of lower symmetry was looked for, except any that an order of spins or orbitals brings, so the crystal may be unstable against one.", "The values with spin–orbit coupling rest on a further run, with no atom moved. All the others leave it out. In our tests on four compounds of Pb, formation energies lay 0.12 eV per atom below measured enthalpies on average without the coupling, and 0.03 below with it.", "The hull is built from a list of measured and predicted phases of these elements, in the same method. Most of those were relaxed by a learned potential and then loosely by DFT, which in a few left the potential's cell as it was.", "Without spin–orbit coupling, which lowers free atoms of Tl, Pb, Bi and Po, the cohesive energy is too high.", "A label such as Pb1 counts that element's sites, in the structure's order.", "The formation energy is relative to bcc Rb, bcc Li, fcc Pb and Cl₂ molecules.", "Our list of phases has no other structure of this formula, so none was compared.", "Without spin–orbit coupling, the gap in r²SCAN+rVV10 of a halide of Tl or Pb is typically about 10% too narrow.", "With spin–orbit coupling a gap in r²SCAN+rVV10 is usually too narrow, so it needn't be nearer the real one than the gap without."], "values": {"formation_energy_eV_per_atom": -1.691, "energy_above_hull_meV_per_atom": 92, "cohesive_energy_eV_per_atom": 3.34, "band_gap_eV": 3.7, "gap_is_direct": false, "least_direct_gap_eV": 3.84, "density_g_per_cm3": 4.03, "volume_Å3_per_atom": 29.65, "magnetic_order": "none", "formation_energy_with_spin_orbit_eV_per_atom": -1.629, "band_gap_with_spin_orbit_eV": 2.69, "least_direct_gap_with_spin_orbit_eV": 2.74, "dimensions_of_bonding": 3, "is_polar": true, "nearest_neighbours_Å": {"Li–Cl": 2.65, "Pb–Cl": 2.83, "Rb–Cl": 3.12}, "neighbours": {"Rb": "6 Cl (3 at 3.12 and 3 at 3.37 Å) [RbCl₆ octahedron, angles 77 to 111°]", "Li": "6 Cl (3 at 2.65 and 3 at 2.68 Å) [LiCl₆ octahedron, angles 81 to 98°]", "Pb1": "6 Cl (3 at 2.89 and 3 at 2.90 Å) [PbCl₆ octahedron, angles 74 to 103°]", "Pb2": "6 Cl (3 at 2.83 and 3 at 2.93 Å) [PbCl₆ octahedron, angles 76 to 98°]", "Cl1": "1 Li at 2.65 Å, 2 Pb at 2.90 and 2.93 Å and 1 Rb at 3.37 Å", "Cl2": "1 Li at 2.68 Å, 2 Pb at 2.83 and 2.89 Å and 1 Rb at 3.12 Å"}, "shortest_distances_of_other_pairs_Å": {"Li–Pb": 3.84}, "lowest_mixture_of_other_formulas": [{"formula": "RbPb2Cl5", "space_group": "P2_1/c", "share_of_atoms": 0.8, "formation_energy_eV_per_atom": -1.698, "structure_is_by_analogy": true}, {"formula": "LiCl", "space_group": "Fm-3m", "share_of_atoms": 0.2, "formation_energy_eV_per_atom": -2.126, "structure_is_from": "the Materials Project"}], "energy_above_that_mixture_meV_per_atom": 92}, "structure": {"cell": {"a": 7.301, "c": 19.264}, "sites": [["Rb", "3a", 0, 0, 0], ["Li", "3a", 0, 0, 0.4752], ["Pb", "3a", 0, 0, 0.276], ["Pb", "3a", 0, 0, 0.7921], ["Cl", "9b", 0.0193, 0.3223, 0.5448], ["Cl", "9b", 0.0348, 0.6118, 0.0501]], "relaxed_in": "r²SCAN+rVV10", "before_relaxation": {"source": "a calculated one from the Alexandria database", "space_group": "R3", "cell": {"a": 7.428, "c": 19.843}, "sites": [["Rb", "3a", 0, 0, 0], ["Li", "3a", 0, 0, 0.4668], ["Pb", "3a", 0, 0, 0.2769], ["Pb", "3a", 0, 0, 0.7921], ["Cl", "9b", 0.0135, 0.3337, 0.5432], ["Cl", "9b", 0.0364, 0.6134, 0.052]]}}, "notes_on_the_results": {"notes": ["Through its 6 Cl, Li shares a face with 1 Pb, edges with 3 Pb, and corners with 3 Pb. Through its 6 Cl, Pb1 shares a face with 1 Li, and corners with 3 Li and 6 Pb (Pb–Cl–Pb 123 to 148°). Through its 6 Cl, Pb2 shares edges with 3 Li, and corners with 6 Pb (Pb–Cl–Pb 123 to 148°). That count leaves out Rb.", "No moments survive from a start with parallel spins.", "The band gap is indirect, from Γ to a point near k = (0.22, −0.17, 0.54). At their nearest, the two edges' k-points lie 0.27 Å⁻¹ apart. The least direct gap lies at a point near k = (0.07, −0.05, 0.17). Here k is in the reciprocal axes of the conventional cell."], "on_the_method": {"known_error": "On compounds with a large volume per atom in our tests, it missed measured formation enthalpies by 0.06 eV per atom and volumes by 1.7% on average. Its competing phases and elements may have used any of our builds. Put on one zero, their energies agreed within 0.13 meV per atom in nine of ten, but about one magnetic run in fifty ended in another state."}}, "run_times": {"relaxation_and_ground_state": ["The learned potential PET-MAD, first guess at the structure, which DFT may not use (10 atoms): 8 s on 4 vCPUs (AMD EPYC).", "r²SCAN+rVV10 single point, 3 runs (10 atoms): from 7 s (25 k-points) to 15 s (5×5×5 k-mesh) on 4 vCPUs (Intel Xeon), summing to 35 s.", "r²SCAN+rVV10 relaxation (10 atoms, 3×3×3 k-mesh, 6 steps): 16 s on 4 vCPUs (Intel Xeon).", "r²SCAN+rVV10 single point with band energies (10 atoms, 50 k-points, bands at 41 k-points): 9 s on 16 vCPUs (Intel Xeon).", "r²SCAN+rVV10 single point with band energies, 3 runs (10 atoms, 50 k-points): from 14 s (bands at 18 k-points) to 19 s (bands at 30 k-points) on 4 vCPUs (Intel Xeon), summing to 48 s.", "r²SCAN+rVV10+SOC single point with band energies, 2 runs (10 atoms, 25 k-points): 8 s (bands at 11 k-points) and 8 s (with a search for the band edges over many further k-points) on 16 vCPUs (Intel Xeon).", "Together these used 14 vCPU-minutes."]}}